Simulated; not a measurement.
{"formula": "ScAlWO6", "space_group": "P-31c", "property": "phonon spectrum", "method": {"name": "harmonic phonons by finite displacements in r²SCAN", "program": "The DFT code for the forces and phonopy 4.13 for the interpolation, with our own scripts for the force constants and sums", "known_error": "In our tests of r²SCAN on insulators without moments, the highest optical frequency at Γ, without any longitudinal shift, was typically 1.3% from the measured one (91 crystals) and the entropy at 298 K 1.2% (62), with nine in ten within about 6 and 4%, but one soft polar mode was 30% too low."}, "notes": ["The force constants are from frozen waves at 4 distinct wavevectors, on a superlattice that is at least 9 Å across.", "The LO–TO splitting is from Born charges and ε∞ found by perturbation theory with r²SCAN.", "On a superlattice under 10 Å across the displacements may be off by 5% or more, since it has few of the long waves on which they rest.", "The sums over the modes are given whether or not the crystal survives to each temperature, and leave out anharmonicity and thermal expansion.", "An instability between the calculated wavevectors could be missed, as could a weak one to a uniform strain.", "The Debye temperature is that of a Debye spectrum with the same mean frequency, and can lie far from the usual one, which rests on the sound waves.", "The dispersion's lines are in the reciprocal axes of the conventional cell, and run from Γ up to the wave that doubles the primitive cell. A point with * is interpolated, which is least sure for the lowest branches, and can make a real mode imaginary. At ζ = 0 the longitudinal modes have their shift for that direction. On a superlattice under 10 Å across, a low mode with * can be off by half or more, as one was in our test of HfVGe.", "The values leave out spin–orbit coupling.", "The remaining notes are on the crystal's structure and ground state.", "In a wide-gap oxide of Ti, V, Nb, Ta, Mo or W, the gap in r²SCAN is typically 0 to 15% below the measured edge of absorption, by our tests."], "values": {"has_imaginary_modes": false, "highest_frequency_cm-1": 844, "optical_frequencies_at_gamma_cm-1": [110, 110, 118, 122, 158, 158, 215, 235, 235, 239, 246, 246, 278, 278, 316, 316, 320, 320, 332, 333, 381, 385, 385, 388, 408, 408, 431, 459, 459, 461, 461, 495, 506, 506, 522, 527, 527, 601, 612, 612, 614, 617, 617, 627, 628, 628, 644, 644, 798, 829, 829], "frequencies_at_zone_boundary_cm-1": {"M": [53, 86, 105, 119, 128, 167, 175, 181, 209, 209, 226, 228, 259, 265, 265, 281, 287, 295, 298, 318, 333, 343, 347, 352, 378, 384, 401, 405, 410, 411, 448, 462, 472, 480, 490, 492, 523, 523, 549, 559, 573, 576, 602, 619, 619, 631, 643, 658, 662, 683, 747, 766, 834, 839], "A": [68, 68, 68, 68, 98, 98, 183, 183, 200, 200, 200, 200, 264, 264, 264, 264, 316, 316, 318, 318, 318, 318, 376, 376, 396, 396, 396, 396, 418, 418, 460, 460, 460, 460, 517, 517, 517, 517, 528, 528, 614, 614, 614, 614, 621, 621, 637, 637, 637, 637, 800, 800, 829, 829], "L": [94, 94, 103, 103, 142, 142, 185, 185, 207, 207, 231, 231, 248, 248, 267, 267, 300, 300, 316, 316, 340, 340, 352, 352, 375, 375, 391, 391, 420, 420, 456, 456, 474, 474, 494, 494, 520, 520, 554, 554, 573, 573, 619, 619, 620, 620, 646, 646, 676, 676, 755, 755, 836, 836]}, "dispersion_cm-1": {"(ζ, 0, 0)": {"ζ = 0": [0, 0, 0, 110, 110, 118, 122, 158, 191, 215, 235, 239, 245, 246, 276, 278, 278, 316, 320, 320, 332, 333, 358, 381, 385, 388, 404, 408, 408, 431, 459, 461, 461, 476, 495, 506, 522, 527, 527, 599, 601, 612, 614, 617, 617, 620, 627, 628, 644, 644, 798, 810, 829, 829], "ζ = 1/4*": [62, 74, 95, 108, 129, 136, 157, 185, 188, 199, 219, 237, 239, 260, 263, 278, 280, 300, 311, 320, 343, 354, 355, 370, 378, 388, 403, 408, 408, 410, 455, 465, 474, 484, 485, 493, 526, 529, 530, 573, 579, 592, 608, 615, 629, 630, 640, 644, 646, 658, 780, 786, 827, 843], "ζ = 1/2": [53, 86, 105, 119, 128, 167, 175, 181, 209, 209, 226, 228, 259, 265, 265, 281, 287, 295, 298, 318, 333, 343, 347, 352, 378, 384, 401, 405, 410, 411, 448, 462, 472, 480, 490, 492, 523, 523, 549, 559, 573, 576, 602, 619, 619, 631, 643, 658, 662, 683, 747, 766, 834, 839]}, "(ζ, ζ, 0)": {"ζ = 0": [0, 0, 0, 110, 110, 118, 122, 158, 191, 215, 235, 239, 245, 246, 276, 278, 278, 316, 320, 320, 332, 333, 358, 381, 385, 388, 404, 408, 408, 431, 459, 461, 461, 476, 495, 506, 522, 527, 527, 599, 601, 612, 614, 617, 617, 620, 627, 628, 644, 644, 798, 810, 829, 829], "ζ = 1/3*": [95, 95, 107, 125, 139, 139, 180, 180, 210, 210, 228, 230, 258, 258, 260, 275, 296, 296, 313, 313, 341, 341, 357, 357, 369, 396, 410, 410, 418, 423, 442, 442, 460, 468, 491, 491, 517, 517, 549, 549, 573, 573, 609, 611, 620, 620, 651, 651, 689, 689, 739, 754, 837, 837], "ζ = 1/2": [53, 86, 105, 119, 128, 167, 175, 181, 209, 209, 226, 228, 259, 265, 265, 281, 287, 295, 298, 318, 333, 343, 347, 352, 378, 384, 401, 405, 410, 411, 448, 462, 472, 480, 490, 492, 523, 523, 549, 559, 573, 576, 602, 619, 619, 631, 643, 658, 662, 683, 747, 766, 834, 839]}, "(0, 0, ζ)": {"ζ = 0": [0, 0, 0, 110, 110, 122, 158, 158, 172, 215, 235, 235, 246, 246, 278, 278, 296, 316, 316, 320, 320, 332, 381, 385, 385, 388, 388, 408, 408, 431, 459, 459, 461, 461, 506, 506, 522, 527, 527, 536, 612, 612, 614, 617, 617, 627, 628, 628, 644, 644, 798, 802, 829, 829], "ζ = 1/4*": [36, 36, 56, 96, 96, 118, 173, 173, 174, 203, 225, 225, 251, 251, 276, 276, 302, 315, 315, 321, 321, 330, 371, 385, 388, 388, 403, 405, 405, 427, 459, 459, 461, 461, 509, 509, 524, 524, 524, 534, 612, 612, 616, 616, 616, 625, 631, 631, 642, 642, 798, 801, 829, 829], "ζ = 1/2": [68, 68, 68, 68, 98, 98, 183, 183, 200, 200, 200, 200, 264, 264, 264, 264, 316, 316, 318, 318, 318, 318, 376, 376, 396, 396, 396, 396, 418, 418, 460, 460, 460, 460, 517, 517, 517, 517, 528, 528, 614, 614, 614, 614, 621, 621, 637, 637, 637, 637, 800, 800, 829, 829]}}, "density_of_states": {"bin_width_cm-1": 50, "percent_of_modes": [0, 5, 6, 6, 8, 9, 8, 9, 7, 10, 6, 5, 11, 4, 0, 3, 4]}, "mean_frequency_cm-1": 414, "mean_frequency_by_element_cm-1": {"Sc": 243, "Al": 407, "W": 186, "O": 482}, "debye_temperature_of_the_mean_frequency_K": 795, "widest_gap_cm-1": 47, "branch_groups": [{"branches": 30, "range_cm-1": [0, 432], "kinetic_energy_percent": {"O": 53, "Sc": 19, "W": 18, "Al": 10}}, {"branches": 20, "range_cm-1": [439, 689], "kinetic_energy_percent": {"O": 83, "Al": 14}}, {"branches": 2, "range_cm-1": [736, 810], "kinetic_energy_percent": {"O": 88}}, {"branches": 2, "range_cm-1": [827, 844], "kinetic_energy_percent": {"O": 97}}], "zero_point_energy_meV_per_atom": 77.0, "vibrational_free_energy_meV_per_atom": {"50 K": 77, "100 K": 76, "200 K": 70, "298 K": 57, "600 K": -17, "1000 K": -168}, "vibrational_entropy_J_per_K_mol_atoms": {"50 K": 0.7, "100 K": 3.1, "200 K": 9.5, "298 K": 15.7, "600 K": 30.1, "1000 K": 42.0}, "isochoric_heat_capacity_J_per_K_mol_atoms": {"50 K": 1.8, "100 K": 5.7, "200 K": 13.2, "298 K": 17.7, "600 K": 22.7, "1000 K": 24.1}, "isochoric_specific_heat_at_298_K_J_per_g_K": 0.454, "mean_on_site_force_constant_N_per_m": {"Sc": 187, "Al": 303, "W": 636, "O": 249}, "rms_displacement_along_one_axis_at_298_K_Å": {"Sc": 0.072, "Al": 0.065, "W": 0.057, "O": 0.069}, "rms_displacement_along_one_axis_at_0_K_Å": {"Sc": 0.043, "Al": 0.044, "W": 0.027, "O": 0.052}, "rms_displacement_by_axis_at_298_K_Å": {"Sc": {"c": 0.065, "perpendicular to c": 0.075}, "Al": {"c": 0.075, "perpendicular to c": 0.06}, "W": {"c": 0.065, "perpendicular to c": 0.053}, "O": {"c": 0.072, "perpendicular to c": 0.068}}}, "structure": {"cell": {"a": 4.943, "c": 9.129}, "sites": [["Sc", "2b", 0, 0, 0], ["Al", "2c", "1/3", "2/3", 0.25], ["W", "2d", "2/3", "1/3", 0.25], ["O", "12i", 0.0024, 0.3542, 0.1363]], "relaxed_in": "r²SCAN", "starting_structure": "a calculated one from the Alexandria database"}, "ground_state": {"method": "r²SCAN", "program": "dft", "energy_above_hull_meV_per_atom": 44, "magnetic_order": "none"}, "notes_on_the_results": {"notes": ["The optical frequencies at Γ are without the shift of the longitudinal modes, which takes none above the highest.", "The zone's boundary is listed only where a wave doubles the cell. The softest mode there has 69% of its kinetic energy on W and 26% on Sc. Sc moves furthest."]}, "run_times": {"this_property": ["r²SCAN single point (18 atoms, 96 k-points): 12 s on 4 vCPUs (AMD EPYC).", "r²SCAN single point, 47 runs: from 8 s (18 atoms, 96 k-points) to 22 s (36 atoms, 48 k-points) on 16 vCPUs (AMD EPYC), summing to 13 min.", "r²SCAN DFPT permittivity and Born charges with their ground state (18 atoms, 75 k-points, further k-points of its own for the field's response): 12 s on 16 vCPUs (AMD EPYC).", "phonopy, phonon spectrum and thermal properties from given force constants (18 atoms): 13 s on 4 vCPUs (Intel Xeon).", "phonopy, phonon density of states from given force constants (18 atoms): 6 s on 4 vCPUs (Intel Xeon).", "phonopy, phonon dispersion from given force constants (18 atoms): 1 s on 4 vCPUs (Intel Xeon).", "Together these used 3.5 vCPU-hours."]}}